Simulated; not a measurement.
{"formula": "SnS2", "space_group": "P6_3mc", "property": "lattice thermal conductivity", "of": {"temperature_K": 600}, "method": {"name": "the phonons' Boltzmann equation with three-phonon, four-phonon and isotope scattering, and wave-like tunnelling between branches, on forces from r²SCAN+rVV10", "program": "The DFT code, phono3py 4.13 and FourPhonon 1.3, with our own scripts for the force constants", "known_error": "In our test of r²SCAN+rVV10 near 300 K on 14 crystals of layers or chains, and none of molecules, it was typically a factor of 1.4 from the measured value, and mostly too high."}, "notes": ["The conductivity is a mean over directions, for the perfect lattice as it is at 0 K, whether or not that survives to this temperature.", "The force constants were fitted to the forces in 124 randomly displaced supercells, with Born charges found by perturbation theory with r²SCAN.", "Across weak bonds the value is the least sure: in three layered crystals, other random supercells moved it by 11 to 24%, and the ratio of the best direction to the worst by up to 37%.", "The strongest bonds set the cubic forces' share, which says little of a loosely held atom.", "The carriers' medians are weighted by the heat that each mode carries, and that of the free path needn't be the product of the other two. These medians follow whichever modes still carry the heat, so more scattering can raise them.", "The carriers' speed along a direction is only its part that way, and the figures that name no direction are of the mean.", "Branches are counted from the lowest at each wavevector.", "The phonons' mesh has 1,805 wavevectors, and a listed mode's share of the heat is that of all its equivalent wavevectors together. The modes nearest Γ also stand for the longer waves that the mesh misses, so their shares, and those of the lowest frequencies, depend on the mesh.", "Tunnelling between branches is in the conductivity, and is left out of the shares of the heat and of the medians.", "The grains' walls are taken to scatter every phonon. The values by axis within one grain have the bulk crystal's tunnelling.", "An element's sites are numbered in the order in which the structure lists them.", "Wavevectors q are in the reciprocal axes of the conventional cell.", "The values leave out spin–orbit coupling.", "The remaining notes are on the crystal's structure and ground state.", "The gap in r²SCAN+rVV10 is typically 20 to 30% too narrow, by our tests."], "caution": "Some of these results are doubtful; see the notes after them.", "structure": {"cell": {"a": 3.661, "c": 11.943}, "sites": [["Sn", "2b", "1/3", "2/3", 0], ["S", "2a", 0, 0, 0.1227], ["S", "2b", "1/3", "2/3", 0.3774]], "relaxed_in": "r²SCAN+rVV10", "starting_structure": "a calculated one from the Materials Project"}, "values": {"conductivity_W_per_m_K": 5.3, "conductivity_by_axis_W_per_m_K": {"a": 7.4, "b": 7.4, "c": 0.95}, "isotopically_pure_conductivity_W_per_m_K": 5.3, "conductivity_in_100_nm_grains_W_per_m_K": 3.8, "conductivity_by_axis_within_one_100_nm_grain_W_per_m_K": {"a": 5.4, "b": 5.4, "c": 0.59}, "frequency_below_which_heat_is_carried_in_100_nm_grains_cm-1": {"50%": 67, "90%": 150}, "percent_of_heat_by_the_lowest_three_branches_in_100_nm_grains": 37, "lattice_thermal_diffusivity_mm2_per_s": 3.0, "isochoric_heat_capacity_MJ_per_m3_K": 1.75, "heat_carriers": {"median_free_path_nm": 27, "median_speed_km_per_s": 3.0, "median_lifetime_ps": 7.2, "percent_of_heat_capacity_that_carries_half_the_heat": 2.4}, "heat_carriers_along_the_best_direction": {"median_speed_km_per_s": 2.5, "median_lifetime_ps": 6.8, "percent_of_heat_capacity_that_carries_half_the_heat": 1.4}, "heat_carriers_along_the_worst_direction": {"median_speed_km_per_s": 1.5, "median_lifetime_ps": 27, "percent_of_heat_capacity_that_carries_half_the_heat": 0.14}, "frequency_below_which_heat_is_carried_cm-1": {"50%": 57, "90%": 134}, "percent_of_heat_by_frequency_cm-1": {"0 to 20": 6, "20 to 40": 28, "40 to 60": 17, "60 to 80": 18, "80 to 100": 7, "100 to 120": 9, "120 to 140": 5, "140 to 160": 3, "160 to 180": 1, "180 to 200": 0, "over 200": 5}, "percent_of_heat_by_branch": {"1": 12, "2": 11, "3": 17, "4": 16, "5": 23, "6": 16, "7 to 18": 5}, "modes_that_carry_the_most_heat": [{"branch": 4, "at": "q = (1/19, 0, 1/5)", "equivalent_wavevectors": 12, "frequency_cm-1": 32, "speed_km_per_s": 5.2, "lifetime_ps": 33, "percent_of_heat": 5.6}, {"branch": 3, "at": "q = (1/19, 0, 0)", "equivalent_wavevectors": 6, "frequency_cm-1": 31, "speed_km_per_s": 5.5, "lifetime_ps": 45, "percent_of_heat": 4.5}, {"branch": 5, "at": "q = (1/19, 0, 2/5)", "equivalent_wavevectors": 12, "frequency_cm-1": 36, "speed_km_per_s": 4.4, "lifetime_ps": 22, "percent_of_heat": 2.3}, {"branch": 2, "at": "q = (1/19, 0, 1/5)", "equivalent_wavevectors": 12, "frequency_cm-1": 20, "speed_km_per_s": 3.0, "lifetime_ps": 35, "percent_of_heat": 2.1}, {"branch": 5, "at": "q = (1/19, 1/19, 1/5)", "equivalent_wavevectors": 12, "frequency_cm-1": 53, "speed_km_per_s": 5.1, "lifetime_ps": 14, "percent_of_heat": 1.9}, {"branch": 2, "at": "q = (1/19, 0, 0)", "equivalent_wavevectors": 6, "frequency_cm-1": 18, "speed_km_per_s": 3.3, "lifetime_ps": 50, "percent_of_heat": 1.8}, {"branch": 5, "at": "q = (2/19, 0, 1/5)", "equivalent_wavevectors": 12, "frequency_cm-1": 61, "speed_km_per_s": 5.1, "lifetime_ps": 11, "percent_of_heat": 1.4}, {"branch": 5, "at": "q = (1/19, 1/19, 2/5)", "equivalent_wavevectors": 12, "frequency_cm-1": 54, "speed_km_per_s": 4.8, "lifetime_ps": 12, "percent_of_heat": 1.4}], "heat_capacity_weighted_anharmonic_linewidth_percent_of_frequency": 4.0, "cubic_forces_at_classical_thermal_displacements_percent_of_harmonic": 22, "four_phonon_percent_of_heat_carrying_phonons_scattering": 8, "tunnelling_percent_of_conductivity": 3}, "ground_state": {"method": "r²SCAN+rVV10", "program": "dft", "energy_above_hull_meV_per_atom": 0, "magnetic_order": "none"}, "notes_on_the_results": {"notes": ["The conductivity would be 10% higher without four-phonon scattering, and 9% lower in the relaxation-time approximation.", "Our own correction for the longest sound waves, which phono3py's mesh samples poorly, gives 7% of the conductivity.", "Tunnelling isn't calculated again for the mean values without four-phonon scattering, with one isotope of each element and in grains, but is held at 0.14 W/(m K).", "By the fitted force constants, the lowest optical mode at Γ is 26 cm⁻¹, moving the atoms mostly perpendicular to c, with 68% of its kinetic energy on Sn and 32% on S (17% on S1 and 16% on S2); and the lowest mode of the waves that double the cell, at A, is 18 cm⁻¹, moving the atoms mostly perpendicular to c, with 66% of its kinetic energy on Sn and 34% on S (17% on S1 and 16% on S2). Under 40 cm⁻¹ the fit can be off by tens of cm⁻¹, and can hide a weak instability.", "At 600 K its phonons are strongly damped. Heat then also shifts their frequencies, which is left out, and can change the value by a third or more.", "A separate calculation of its harmonic spectrum, by frozen waves, found no imaginary mode at its own wavevectors."]}, "run_times": {"this_property": ["Drawing of randomly displaced supercells: 1 s on 4 vCPUs (Intel Xeon).", "r²SCAN+rVV10 single point, 98 runs: from 6 s (30 atoms, 12 k-points) to 18 s (30 atoms, 24 k-points) on 16 vCPUs (AMD EPYC), summing to 16 min.", "r²SCAN+rVV10 single point, 30 runs (18 atoms): from 8 s (18 k-points) to 18 s (20 k-points) on 4 vCPUs (AMD EPYC), summing to 6.3 min.", "r²SCAN DFPT permittivity and Born charges with their ground state (6 atoms, 192 k-points, further k-points of its own for the field's response): 1.7 min on 4 vCPUs (Intel Xeon).", "phono3py and FourPhonon, phonon Boltzmann transport with three-phonon scattering and randomly sampled four-phonon processes, after a fit of force constants to given forces (6 atoms, 1,805 three-phonon q-points): 3.0 min on 16 vCPUs (AMD EPYC).", "Together these used 5.5 vCPU-hours."]}}